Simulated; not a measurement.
{"formula": "TaV5S2", "space_group": "Immm", "property": "magnetic moments under pressure", "method": {"name": "r²SCAN, from cells of slightly less and more volume with the shape and atoms relaxed, at 0 K", "program": "dft", "known_error": "In our tests of r²SCAN on three strongly magnetic metals, the net moment's fall with pressure was within 12% of the measured one in two of them, but three times too small in YFe₂, and in 29 crystals whose d ln m/d ln V was 1 or more, another meta-GGA found no magnetic order in half, and typically differed by a factor of two in the rest."}, "notes": ["The values leave out spin–orbit coupling."], "caution": "The crystal's structure or ground state is in some doubt; see the notes after the results.", "values": {"log_moment_slope_with_log_volume": 30.9, "hydrostatic_bulk_modulus_GPa": 155}, "structure": {"cell": {"a": 3.119, "b": 6.133, "c": 11.557}, "sites": [["Ta", "2a", 0, 0, 0], ["V", "2d", 0.5, 0, 0.5], ["V", "8l", 0, 0.2478, 0.3648], ["S", "4j", 0.5, 0, 0.2873]], "relaxed_in": "r²SCAN", "starting_structure": "a calculated one from the Alexandria database"}, "ground_state": {"method": "r²SCAN", "program": "dft", "energy_above_hull_meV_per_atom": 146, "magnetic_order": "antiferromagnetic", "kind_of_order_is_decided_in_this_method": false}, "notes_on_the_results": {"notes": ["With 2% less and more volume (steps of 0.02 in ln V), and the shape and atoms relaxed, in the same magnetic order, the pressure changes by +3.41 and −2.79 GPa, which is a bulk modulus of 155 GPa. Each 1% of volume changes a by 0.39%, b by 0.17% and c by 0.45%.", "The integral of the spin density's size, which is 0.22 μB per atom, changes by −66.40% when squeezed and by +57.07% when stretched, so d ln m/d ln V is 30.87.", "The remaining notes are on the crystal's structure and ground state.", "The magnetic order is undecided, since the lowest states are too close to rank with confidence. DFT often gives a metal weak moments that the real one lacks, so this one's may not be real."]}, "run_times": {"this_property": ["r²SCAN relaxation in a fixed cell, 7 runs (8 atoms, 960 k-points, spin-polarised): from 46 s (2 steps) to 2.5 min (4 steps) on 16 vCPUs (Intel Xeon), summing to 11 min."]}}